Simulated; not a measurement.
{"material": "amorphous SiO₂/largely crystalline HfO₂ with an oxide layer of 75% Li and 25% Sc", "family": "dipole layers between amorphous silica and largely crystalline hafnia", "design": {"dopant": "Li", "codopant": "Sc", "share": 25}, "added_cations_1e14_per_cm2": {"Li": 5.44, "Sc": 1.81}, "method": "Learned potentials made this structure. NEP89 quenched the two films, and PET-MAD relaxed them, and then, with every mass set to 25 u, melted the middle of the stack at 5000 K, held it at 3200 K for 4.5 ps, cooled it to 1400 K in 9 ps and then to 100 K, and relaxed it. r²SCAN at 500 eV (PAW, Γ point, dipole correction) then relaxed it for up to 12 steps, towards 0.12 eV/Å. Atoms tagged 0 stayed where the potentials put them, and those tagged 2 moved as one body. The undoped stacks' and crystalline oxides' values were calculated beforehand in the DFT code, with the same PAW files. A threshold shift is the vacuum step of a blank, which is the same stack with a layer of HfO₂, less this stack's.", "check_against_measurements": "This method missed its check: for six elements, differences between mean shifts were 0.32 V off, where 0.25 was allowed and predicting no change gives 0.44. That supports a large change's direction, and not its size. The other quantities are unchecked. No measured shift was compared for Li. Measured with Sc alone, in other stacks: −0.05 V for a whole film of its oxide, with fixed charge taken out (Adachi et al., ECS Transactions 11(4), 157, 2007).", "limits": "There is no silicon channel, gate metal or fixed charge, and the layer was put at the interface by hand. The potentials have no explicit long-range electrostatics. PET-MAD's energies favour large dipoles more than r²SCAN's do, so it probably exaggerates differences between layers. The slab's free faces can set its gap. The melt's height is fixed by an assumed volume for each oxide, which the added thickness mostly repeats.", "note": "This is one small glass. Its step scatters from glass to glass by 0.6 to 1.2 V, depending on the layer, so only the mean of many is a prediction. A state's shares are as the DFT code divides it among the atoms, and another division would give other shares.", "zero_of_the_shifts": "The blank only adds HfO₂ to HfO₂, which should shift nothing, yet its vacuum step lies 0.26 ± 0.05 V from that of the stack with no layer, for an unknown cause. So the zero of these shifts is unsure by about that much, and those from the blank were mostly more negative than the measured ones.", "threshold_shift_of_all_cells_V": {"mean": -0.676, "standard_error": 0.066, "cells": 127, "mean_from_the_stack_with_no_layer": -0.414}, "r2SCAN": {"vacuum_step_hafnia_less_silica_eV": -1.705, "slab_gap_eV": 3.619, "highest_filled_state_shares": {"Si": 0.04, "O": 0.93, "Hf": 0.0, "Sc": 0.0, "Li": 0.02}, "lowest_empty_state_shares": {"Si": 0.0, "O": 0.41, "Hf": 0.57, "Sc": 0.0, "Li": 0.01}, "threshold_shift_V": -0.316, "largest_force_left_eV_per_angstrom": 0.053, "dopants": {"Li": {"effective_coordination_number": 2.83, "oxygen_bond_angstrom": 1.928, "share_of_its_oxygens_on_Si": 0.67, "share_of_its_oxygens_on_Hf": 0.67}, "Sc": {"effective_coordination_number": 4.67, "oxygen_bond_angstrom": 2.055, "share_of_its_oxygens_on_Si": 0.55, "share_of_its_oxygens_on_Hf": 0.73}}, "Si_O_Si_bridges": 40, "oxygens_on_one_Si": 16, "O_O_bonds": 0}, "structure_from_the_learned_potentials": {"cell_angstrom": [10.5, 10.5, 28.0], "elements": "Si O O Si O O Si O O O O O O O O O O O Si Si O Si O O O O Si Si O O Si O O Si Si O Si O Si Si O O O O Si Si O O O O O O O Si Si O O O Si Si Si O O Si O O O Si O O O Si O Hf Hf O Hf O O O Hf O O Hf O O O O O O Hf Hf Hf O O O O Hf O Hf Hf O O Hf Hf O O Hf O Hf Hf O Hf O Hf O Hf O O O O O Hf O O Hf O O O Hf O O O O O O O O O O O Hf O Hf Sc Li Li O Li O Li O O O Li Li Sc O", "tags": "11011001011100100110111101100100010001010000011110010010001101101000101011122212211221222112121122221112122112222112111122112212112121122122111211111111111111", "positions_angstrom": [[7.389, 2.083, 13.152], [3.286, 6.583, 10.011], [6.627, 9.704, 5.578], [2.316, 0.267, 10.91], [7.838, 6.546, 12.381], [6.718, 4.893, 7.772], [4.509, 2.993, 8.485], [5.904, 2.872, 9.302], [7.6, 8.615, 7.87], [0.772, 0.133, 14.301], [5.348, 5.902, 12.025], [7.082, 10.186, 9.993], [5.556, 5.339, 5.434], [1.045, 4.351, 6.095], [3.685, 10.132, 10.166], [8.348, 3.036, 8.435], [1.243, 9.675, 5.709], [7.272, 4.89, 10.325], [1.973, 6.118, 10.888], [0.204, 8.68, 6.485], [7.205, 8.904, 15.24], [7.028, 0.033, 15.162], [6.818, 3.287, 14.084], [0.862, 7.247, 10.46], [4.457, 6.346, 7.554], [6.722, 0.64, 13.704], [4.099, 5.931, 13.123], [7.862, 9.688, 6.654], [9.864, 2.401, 6.398], [2.025, 1.843, 10.592], [4.021, 10.445, 8.594], [7.293, 3.114, 5.987], [2.915, 6.08, 5.461], [0.974, 3.068, 10.099], [3.371, 5.82, 8.617], [4.822, 3.277, 6.905], [7.117, 3.914, 9.015], [9.169, 8.567, 10.059], [1.555, 5.878, 6.351], [6.76, 6.202, 11.186], [3.652, 4.265, 9.034], [3.831, 10.454, 5.474], [1.917, 5.953, 7.932], [3.85, 1.557, 8.684], [6.113, 4.17, 6.433], [2.367, 0.164, 14.083], [6.753, 7.484, 10.199], [9.537, 4.989, 13.708], [7.174, 2.179, 11.6], [1.891, 1.73, 6.327], [5.171, 9.845, 7.613], [2.695, 0.099, 12.503], [8.015, 0.734, 7.143], [0.844, 2.901, 6.831], [8.494, 6.223, 13.82], [9.223, 9.119, 5.977], [2.683, 10.059, 7.759], [0.941, 3.118, 8.445], [0.244, 8.616, 9.731], [7.603, 8.775, 9.538], [2.395, 0.167, 6.272], [2.626, 6.102, 12.402], [5.917, 0.506, 16.278], [8.362, 2.306, 6.964], [1.038, 9.856, 10.466], [4.749, 7.971, 5.555], [0.517, 7.113, 6.093], [4.431, 6.442, 5.94], [1.452, 4.598, 10.613], [0.293, 8.938, 8.092], [10.074, 2.756, 10.738], [5.069, 9.499, 6.014], [7.302, 6.144, 14.947], [5.904, 2.386, 18.016], [8.942, 0.492, 17.486], [3.68, 9.107, 20.746], [4.797, 7.358, 21.035], [6.162, 0.356, 22.507], [2.079, 7.391, 17.77], [3.678, 5.612, 20.747], [4.795, 0.357, 21.032], [9.88, 5.878, 16.79], [9.017, 2.119, 13.39], [7.46, 9.101, 22.136], [3.68, 2.11, 20.745], [10.239, 7.33, 18.96], [8.93, 5.604, 20.747], [6.206, 2.102, 20.549], [8.604, 0.351, 22.558], [7.791, 9.41, 17.834], [8.472, 7.754, 16.465], [2.212, 9.106, 22.14], [0.797, 5.71, 18.3], [3.356, 3.859, 22.559], [4.384, 7.162, 14.163], [1.12, 3.515, 14.706], [8.604, 3.85, 22.556], [4.794, 3.86, 21.033], [8.609, 7.353, 22.564], [7.457, 2.101, 22.133], [3.789, 0.359, 16.641], [10.13, 9.03, 16.815], [4.465, 8.9, 16.959], [2.209, 2.108, 22.135], [0.478, 5.497, 15.119], [0.913, 3.858, 22.509], [8.931, 9.101, 20.746], [0.945, 8.942, 18.381], [4.054, 4.616, 14.163], [10.048, 7.353, 21.038], [10.044, 3.853, 21.033], [0.96, 9.096, 20.556], [7.46, 5.602, 22.136], [10.364, 0.323, 18.947], [5.912, 9.007, 18.38], [3.361, 7.36, 22.566], [1.143, 1.97, 18.4], [6.909, 4.245, 17.305], [1.879, 4.902, 16.706], [5.028, 0.452, 18.676], [6.208, 9.099, 20.552], [6.168, 7.353, 22.509], [2.984, 3.474, 15.648], [4.611, 5.874, 16.642], [6.163, 3.856, 22.507], [2.209, 5.608, 22.139], [2.781, 2.33, 17.386], [0.956, 2.101, 20.551], [4.916, 3.862, 18.956], [3.398, 7.409, 15.993], [6.207, 5.603, 20.551], [2.207, 10.461, 17.892], [0.957, 5.602, 20.553], [0.084, 3.814, 18.813], [10.41, 1.89, 16.848], [3.355, 0.359, 22.557], [8.929, 2.1, 20.743], [1.673, 7.046, 15.005], [0.918, 7.352, 22.514], [0.914, 0.358, 22.508], [7.826, 1.933, 18.151], [5.753, 5.649, 18.297], [4.894, 7.378, 19.011], [10.045, 0.352, 21.034], [6.033, 4.443, 15.358], [0.409, 8.696, 14.895], [6.144, 1.025, 10.68], [9.476, 7.332, 14.573], [9.452, 3.608, 12.228], [4.906, 2.926, 16.288], [8.649, 1.529, 10.567], [8.512, 0.644, 15.541], [3.044, 1.458, 14.896], [3.032, 9.55, 15.105], [8.73, 3.661, 17.78], [6.177, 7.654, 14.304], [10.293, 1.808, 14.757], [7.084, 7.078, 17.722]]}, "structure_after_r2SCAN": {"cell_angstrom": [10.5, 10.5, 28.0], "elements": "Si O O Si O O Si O O O O O O O O O O O Si Si O Si O O O O Si Si O O Si O O Si Si O Si O Si Si O O O O Si Si O O O O O O O Si Si O O O Si Si Si O O Si O O O Si O O O Si O Hf Hf O Hf O O O Hf O O Hf O O O O O O Hf Hf Hf O O O O Hf O Hf Hf O O Hf Hf O O Hf O Hf Hf O Hf O Hf O Hf O O O O O Hf O O Hf O O O Hf O O O O O O O O O O O Hf O Hf Sc Li Li O Li O Li O O O Li Li Sc O", "tags": "11011001011100100110111101100100010001010000011110010010001101101000101011122212211221222112121122221112122112222112111122112212112121122122111211111111111111", "positions_angstrom": [[7.369, 2.257, 12.935], [3.244, 6.604, 9.992], [6.627, 9.704, 5.578], [2.316, 0.262, 10.849], [7.734, 6.691, 12.263], [6.718, 4.893, 7.772], [4.509, 2.993, 8.485], [5.897, 2.884, 9.288], [7.6, 8.615, 7.87], [0.753, 0.23, 14.076], [5.281, 5.926, 11.846], [7.084, 10.245, 9.962], [5.556, 5.339, 5.434], [1.045, 4.351, 6.095], [3.682, 10.103, 10.141], [8.348, 3.036, 8.435], [1.243, 9.675, 5.709], [7.291, 4.948, 10.279], [1.915, 6.125, 10.834], [0.204, 8.68, 6.485], [7.2, 9.025, 14.941], [7.024, 0.154, 14.885], [6.76, 3.488, 13.793], [0.797, 7.241, 10.424], [4.457, 6.346, 7.554], [6.691, 0.812, 13.453], [4.069, 6.004, 12.966], [7.862, 9.688, 6.654], [9.864, 2.401, 6.398], [2.032, 1.843, 10.564], [4.021, 10.445, 8.594], [7.293, 3.114, 5.987], [2.915, 6.08, 5.461], [0.97, 3.057, 10.08], [3.371, 5.82, 8.617], [4.822, 3.277, 6.905], [7.117, 3.914, 9.015], [9.138, 8.597, 10.055], [1.555, 5.878, 6.351], [6.703, 6.263, 11.064], [3.652, 4.265, 9.034], [3.831, 10.454, 5.474], [1.917, 5.953, 7.932], [3.85, 1.557, 8.684], [6.113, 4.17, 6.433], [2.352, 0.231, 13.95], [6.675, 7.547, 10.095], [9.541, 5.122, 13.46], [7.224, 2.318, 11.372], [1.891, 1.73, 6.327], [5.171, 9.845, 7.613], [2.759, 0.096, 12.41], [8.015, 0.734, 7.143], [0.844, 2.901, 6.831], [8.502, 6.345, 13.633], [9.223, 9.119, 5.977], [2.683, 10.059, 7.759], [0.941, 3.118, 8.445], [0.211, 8.627, 9.717], [7.582, 8.822, 9.516], [2.395, 0.167, 6.272], [2.55, 6.13, 12.347], [5.928, 0.618, 16.017], [8.362, 2.306, 6.964], [1.023, 9.855, 10.449], [4.749, 7.971, 5.555], [0.517, 7.113, 6.093], [4.431, 6.442, 5.94], [1.421, 4.596, 10.586], [0.293, 8.938, 8.092], [10.069, 2.721, 10.686], [5.069, 9.499, 6.014], [7.354, 6.282, 14.807], [5.932, 2.51, 17.751], [8.953, 0.619, 17.182], [3.677, 9.218, 20.462], [4.794, 7.469, 20.75], [6.16, 0.466, 22.223], [2.083, 7.505, 17.522], [3.676, 5.723, 20.462], [4.792, 0.468, 20.748], [9.9, 5.985, 16.505], [8.974, 2.327, 13.235], [7.458, 9.212, 21.851], [3.677, 2.22, 20.46], [10.226, 7.443, 18.677], [8.928, 5.715, 20.462], [6.204, 2.212, 20.264], [8.602, 0.462, 22.273], [7.809, 9.539, 17.527], [8.474, 7.877, 16.199], [2.209, 9.216, 21.855], [0.789, 5.821, 18.012], [3.353, 3.97, 22.274], [4.406, 7.256, 13.954], [1.148, 3.632, 14.443], [8.602, 3.961, 22.272], [4.792, 3.971, 20.748], [8.607, 7.464, 22.279], [7.454, 2.211, 21.849], [3.809, 0.455, 16.456], [10.148, 9.147, 16.523], [4.508, 9.0, 16.716], [2.207, 2.218, 21.85], [0.522, 5.617, 14.836], [0.911, 3.969, 22.224], [8.929, 9.212, 20.462], [0.929, 9.05, 18.094], [4.053, 4.703, 13.996], [10.046, 7.464, 20.754], [10.042, 3.963, 20.749], [0.958, 9.207, 20.271], [7.457, 5.713, 21.851], [10.348, 0.431, 18.668], [5.951, 9.092, 18.112], [3.358, 7.471, 22.281], [1.14, 2.07, 18.136], [6.93, 4.356, 17.055], [1.895, 5.024, 16.444], [5.032, 0.56, 18.413], [6.205, 9.21, 20.267], [6.165, 7.464, 22.224], [2.981, 3.556, 15.431], [4.644, 5.979, 16.405], [6.161, 3.967, 22.222], [2.206, 5.719, 21.854], [2.797, 2.453, 17.182], [0.954, 2.212, 20.266], [4.928, 3.982, 18.686], [3.407, 7.52, 15.78], [6.205, 5.714, 20.266], [2.199, 10.582, 17.675], [0.955, 5.712, 20.268], [0.08, 3.925, 18.539], [10.43, 2.014, 16.567], [3.353, 0.47, 22.273], [8.926, 2.211, 20.458], [1.687, 7.182, 14.775], [0.915, 7.463, 22.229], [0.911, 0.468, 22.224], [7.853, 2.054, 17.862], [5.781, 5.766, 18.048], [4.893, 7.483, 18.741], [10.043, 0.463, 20.749], [6.014, 4.59, 15.144], [0.399, 8.804, 14.6], [6.131, 1.096, 10.618], [9.494, 7.47, 14.315], [9.386, 3.748, 12.011], [4.927, 3.031, 16.042], [8.644, 1.524, 10.418], [8.515, 0.748, 15.255], [3.024, 1.533, 14.726], [2.982, 9.621, 14.977], [8.765, 3.777, 17.427], [6.213, 7.768, 13.969], [10.323, 1.944, 14.491], [7.098, 7.222, 17.498]]}, "run_times": ["melt and quench of 2 cells with the learned potential PET-MAD, 64 runs (158 atoms): 2,094 to 6,253 s each on 4 vCPUs (AMD EPYC, Intel Xeon).", "r²SCAN relaxation, 127 runs (158 atoms): 86 to 1,004 s each on 16 vCPUs (AMD EPYC, Intel Xeon).", "HSE06 single point, 4 runs (158 atoms): 359 to 595 s each on 16 vCPUs (AMD EPYC, Intel Xeon)."]}